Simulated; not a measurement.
{"series": "Core levels of the products of the adsorption of InMe3 on the bare nonpolar faces of hexagonal semiconductors", "what_changes": "the compound", "about": "These values are gathered from the members' own records, and the series may have further members that aren't given here. A pair of members is compared in the methods that have both. The methods disagree on it if two put it in opposite orders, each by more than any stated margin, and it's otherwise too close to tell if one is within that margin. Signs are counted likewise. A percentage is null where the mean size is within the margin. Agreement between methods doesn't show that they're right.", "quantities": [{"quantity": "In 3d5/2 binding energy from the clean face's vacuum level, in eV", "methods_and_checks": ["Plane-wave PAW DFT in VASP 6.6.1, as the difference of total energies with and without a core hole, corrected on a surface for the hole's periodic images. Each functional takes the same structure, which r²SCAN+rVV10 in our DFT code relaxed, mostly from a learned potential's proposal. Each element's binding energies are tied to one measured line, so the functionals' agreement on their size shows little, and it's their changes between members that test them. The runs have a frozen core, and on our test molecules r²SCAN's 2p shifts of Al, Si, P and S were on average 6 to 7% larger than all-electron PySCF's, by up to 0.6 eV, and some metals' were off by as large a share or more. A small shift whose initial- and final-state parts nearly cancel can be off by a larger one. A member with unlike atoms of an element gives the sort that its note names. Unless the quantity names an element, that atom can be of another element from one member to the next, as the one that binds comes first. Outside metals each face has its own zero, its vacuum level, so a change of binding energy between faces includes that of their potentials, and spectra wouldn't show it as it stands. Members can differ in their site and coverage, and their own records have the known errors."], "members": [{"member": "bare 4H-SiC(11-20)", "note": "3d5/2 of In in CH3In, bonded to C, and to C and Si of the surface; its sort is unchecked against measurements", "r²SCAN": 449.5, "HSE06": 449.5, "PBEsol": 449.46}, {"member": "bare AlN(10-10)", "note": "3d5/2 of In in CH3In, bonded to C, and to 2 N of the surface; its sort is unchecked against measurements", "r²SCAN": 450.26, "HSE06": 450.27, "PBEsol": 450.17}, {"member": "bare GaN(10-10)", "note": "3d5/2 of In in CH3In, bonded to C, and to N and Ga of the surface; its sort is unchecked against measurements", "r²SCAN": 449.91, "HSE06": 449.87, "PBEsol": 449.88}], "agreement": {"margin": 0.1, "all methods": {"on_each_member's_sign": {"agree": 3, "disagree": 0}, "on_each_pair's_order": {"agree": 3, "disagree": 0}}, "HSE06 against r²SCAN": {"on_each_member's_sign": {"agree": 3, "disagree": 0}, "on_each_pair's_order": {"agree": 3, "disagree": 0}, "mean_difference": -0.01, "mean_absolute_difference_as_percent_of_the_mean_size": 0.0, "mean_absolute_difference_in_changes_between_members_as_percent_of_their_mean_size": 6.6}, "PBEsol against r²SCAN": {"on_each_member's_sign": {"agree": 3, "disagree": 0}, "on_each_pair's_order": {"agree": 3, "disagree": 0}, "mean_difference": -0.0533, "mean_absolute_difference_as_percent_of_the_mean_size": 0.0, "mean_absolute_difference_in_changes_between_members_as_percent_of_their_mean_size": 7.9}}}, {"quantity": "shift from free InMe3's In bonded to 3 C, in eV", "methods_and_checks": ["Plane-wave PAW DFT in VASP 6.6.1, as the difference of total energies with and without a core hole, corrected on a surface for the hole's periodic images. Each functional takes the same structure, which r²SCAN+rVV10 in our DFT code relaxed, mostly from a learned potential's proposal. Each element's binding energies are tied to one measured line, so the functionals' agreement on their size shows little, and it's their changes between members that test them. The runs have a frozen core, and on our test molecules r²SCAN's 2p shifts of Al, Si, P and S were on average 6 to 7% larger than all-electron PySCF's, by up to 0.6 eV, and some metals' were off by as large a share or more. A small shift whose initial- and final-state parts nearly cancel can be off by a larger one. A member with unlike atoms of an element gives the sort that its note names. Unless the quantity names an element, that atom can be of another element from one member to the next, as the one that binds comes first. Outside metals each face has its own zero, its vacuum level, so a change of binding energy between faces includes that of their potentials, and spectra wouldn't show it as it stands. Members can differ in their site and coverage, and their own records have the known errors."], "members": [{"member": "bare 4H-SiC(11-20)", "note": "3d5/2 of In in CH3In, bonded to C, and to C and Si of the surface; counted from free InMe3's In bonded to 3 C; its sort is unchecked against measurements", "r²SCAN": -0.99, "HSE06": -1.0, "PBEsol": -1.04}, {"member": "bare AlN(10-10)", "note": "3d5/2 of In in CH3In, bonded to C, and to 2 N of the surface; counted from free InMe3's In bonded to 3 C; its sort is unchecked against measurements", "r²SCAN": -0.23, "HSE06": -0.22, "PBEsol": -0.33}, {"member": "bare GaN(10-10)", "note": "3d5/2 of In in CH3In, bonded to C, and to N and Ga of the surface; counted from free InMe3's In bonded to 3 C; its sort is unchecked against measurements", "r²SCAN": -0.59, "HSE06": -0.62, "PBEsol": -0.62}], "agreement": {"margin": 0.1, "all methods": {"on_each_member's_sign": {"agree": 3, "disagree": 0}, "on_each_pair's_order": {"agree": 3, "disagree": 0}}, "HSE06 against r²SCAN": {"on_each_member's_sign": {"agree": 3, "disagree": 0}, "on_each_pair's_order": {"agree": 3, "disagree": 0}, "mean_difference": -0.01, "mean_absolute_difference_as_percent_of_the_mean_size": 2.8, "mean_absolute_difference_in_changes_between_members_as_percent_of_their_mean_size": 5.3}, "PBEsol against r²SCAN": {"on_each_member's_sign": {"agree": 3, "disagree": 0}, "on_each_pair's_order": {"agree": 3, "disagree": 0}, "mean_difference": -0.06, "mean_absolute_difference_as_percent_of_the_mean_size": 9.9, "mean_absolute_difference_in_changes_between_members_as_percent_of_their_mean_size": 9.2}}}, {"quantity": "C 1s binding energy from the clean face's vacuum level, in eV", "methods_and_checks": ["Plane-wave PAW DFT in VASP 6.6.1, as the difference of total energies with and without a core hole, corrected on a surface for the hole's periodic images. Each functional takes the same structure, which r²SCAN+rVV10 in our DFT code relaxed, mostly from a learned potential's proposal. Each element's binding energies are tied to one measured line, so the functionals' agreement on their size shows little, and it's their changes between members that test them. The runs have a frozen core, and on our test molecules r²SCAN's 2p shifts of Al, Si, P and S were on average 6 to 7% larger than all-electron PySCF's, by up to 0.6 eV, and some metals' were off by as large a share or more. A small shift whose initial- and final-state parts nearly cancel can be off by a larger one. A member with unlike atoms of an element gives the sort that its note names. Unless the quantity names an element, that atom can be of another element from one member to the next, as the one that binds comes first. Outside metals each face has its own zero, its vacuum level, so a change of binding energy between faces includes that of their potentials, and spectra wouldn't show it as it stands. Members can differ in their site and coverage, and their own records have the known errors."], "members": [{"member": "bare 4H-SiC(11-20)", "note": "1s of C in CH3, bonded to 3 H, and to Si of the surface; its sort is unchecked against measurements", "r²SCAN": 288.7, "HSE06": 288.7, "PBEsol": 288.76}, {"member": "bare AlN(10-10)", "note": "1s of C in CH3, bonded to 3 H, and to Al of the surface; its sort is unchecked against measurements", "r²SCAN": 288.17, "HSE06": 288.18, "PBEsol": 288.27}, {"member": "bare GaN(10-10)", "note": "1s of C in CH3, bonded to 3 H, and to N of the surface; its sort is unchecked against measurements", "r²SCAN": 290.73, "HSE06": 290.73, "PBEsol": 290.69}], "agreement": {"margin": 0.1, "all methods": {"on_each_member's_sign": {"agree": 3, "disagree": 0}, "on_each_pair's_order": {"agree": 3, "disagree": 0}}, "HSE06 against r²SCAN": {"on_each_member's_sign": {"agree": 3, "disagree": 0}, "on_each_pair's_order": {"agree": 3, "disagree": 0}, "mean_difference": 0.00333, "mean_absolute_difference_as_percent_of_the_mean_size": 0.0, "mean_absolute_difference_in_changes_between_members_as_percent_of_their_mean_size": 0.4}, "PBEsol against r²SCAN": {"on_each_member's_sign": {"agree": 3, "disagree": 0}, "on_each_pair's_order": {"agree": 3, "disagree": 0}, "mean_difference": 0.04, "mean_absolute_difference_as_percent_of_the_mean_size": 0.0, "mean_absolute_difference_in_changes_between_members_as_percent_of_their_mean_size": 5.5}}}, {"quantity": "shift from free InMe3's C bonded to 3 H and In, in eV", "methods_and_checks": ["Plane-wave PAW DFT in VASP 6.6.1, as the difference of total energies with and without a core hole, corrected on a surface for the hole's periodic images. Each functional takes the same structure, which r²SCAN+rVV10 in our DFT code relaxed, mostly from a learned potential's proposal. Each element's binding energies are tied to one measured line, so the functionals' agreement on their size shows little, and it's their changes between members that test them. The runs have a frozen core, and on our test molecules r²SCAN's 2p shifts of Al, Si, P and S were on average 6 to 7% larger than all-electron PySCF's, by up to 0.6 eV, and some metals' were off by as large a share or more. A small shift whose initial- and final-state parts nearly cancel can be off by a larger one. A member with unlike atoms of an element gives the sort that its note names. Unless the quantity names an element, that atom can be of another element from one member to the next, as the one that binds comes first. Outside metals each face has its own zero, its vacuum level, so a change of binding energy between faces includes that of their potentials, and spectra wouldn't show it as it stands. Members can differ in their site and coverage, and their own records have the known errors."], "members": [{"member": "bare 4H-SiC(11-20)", "note": "1s of C in CH3, bonded to 3 H, and to Si of the surface; counted from free InMe3's C bonded to 3 H and In; its sort is unchecked against measurements", "r²SCAN": -0.65, "HSE06": -0.69, "PBEsol": -0.71}, {"member": "bare AlN(10-10)", "note": "1s of C in CH3, bonded to 3 H, and to Al of the surface; counted from free InMe3's C bonded to 3 H and In; its sort is unchecked against measurements", "r²SCAN": -1.18, "HSE06": -1.21, "PBEsol": -1.2}, {"member": "bare GaN(10-10)", "note": "1s of C in CH3, bonded to 3 H, and to N of the surface; counted from free InMe3's C bonded to 3 H and In; its sort is unchecked against measurements", "r²SCAN": 1.38, "HSE06": 1.35, "PBEsol": 1.22}], "agreement": {"margin": 0.1, "all methods": {"on_each_member's_sign": {"agree": 3, "disagree": 0}, "on_each_pair's_order": {"agree": 3, "disagree": 0}}, "HSE06 against r²SCAN": {"on_each_member's_sign": {"agree": 3, "disagree": 0}, "on_each_pair's_order": {"agree": 3, "disagree": 0}, "mean_difference": -0.0333, "mean_absolute_difference_as_percent_of_the_mean_size": 3.1, "mean_absolute_difference_in_changes_between_members_as_percent_of_their_mean_size": 0.4}, "PBEsol against r²SCAN": {"on_each_member's_sign": {"agree": 3, "disagree": 0}, "on_each_pair's_order": {"agree": 3, "disagree": 0}, "mean_difference": -0.08, "mean_absolute_difference_as_percent_of_the_mean_size": 7.5, "mean_absolute_difference_in_changes_between_members_as_percent_of_their_mean_size": 5.5}}}, {"quantity": "shift from the substrate's own line, of a surface atom that the species has changed, in eV", "methods_and_checks": ["Plane-wave PAW DFT in VASP 6.6.1, as the difference of total energies with and without a core hole, corrected on a surface for the hole's periodic images. Each functional takes the same structure, which r²SCAN+rVV10 in our DFT code relaxed, mostly from a learned potential's proposal. Each element's binding energies are tied to one measured line, so the functionals' agreement on their size shows little, and it's their changes between members that test them. The runs have a frozen core, and on our test molecules r²SCAN's 2p shifts of Al, Si, P and S were on average 6 to 7% larger than all-electron PySCF's, by up to 0.6 eV, and some metals' were off by as large a share or more. A small shift whose initial- and final-state parts nearly cancel can be off by a larger one. A member with unlike atoms of an element gives the sort that its note names. Unless the quantity names an element, that atom can be of another element from one member to the next, as the one that binds comes first. Outside metals each face has its own zero, its vacuum level, so a change of binding energy between faces includes that of their potentials, and spectra wouldn't show it as it stands. Members can differ in their site and coverage, and their own records have the known errors."], "members": [{"member": "bare 4H-SiC(11-20)", "note": "2p3/2 of surface Si bonded to 3 C, and to C of the species; its sort is unchecked against measurements", "r²SCAN": -0.51, "HSE06": -0.53, "PBEsol": -0.49}, {"member": "bare AlN(10-10)", "note": "2p3/2 of surface Al bonded to 3 N, and to C of the species; its sort is unchecked against measurements", "r²SCAN": 0.01, "HSE06": 0.03, "PBEsol": 0.01}, {"member": "bare GaN(10-10)", "note": "2p3/2 of surface Ga bonded to 3 N, and to C of the species; its sort is unchecked against measurements", "r²SCAN": -0.53, "HSE06": -0.55, "PBEsol": -0.5}], "agreement": {"margin": 0.1, "all methods": {"on_each_member's_sign": {"agree": 2, "disagree": 0, "too_close_to_tell": 1}, "on_each_pair's_order": {"agree": 2, "disagree": 0, "too_close_to_tell": 1}}, "HSE06 against r²SCAN": {"on_each_member's_sign": {"agree": 2, "disagree": 0, "too_close_to_tell": 1}, "on_each_pair's_order": {"agree": 2, "disagree": 0, "too_close_to_tell": 1}, "mean_difference": -0.00667, "mean_absolute_difference_as_percent_of_the_mean_size": 5.7, "mean_absolute_difference_in_changes_between_members_as_percent_of_their_mean_size": 7.4}, "PBEsol against r²SCAN": {"on_each_member's_sign": {"agree": 2, "disagree": 0, "too_close_to_tell": 1}, "on_each_pair's_order": {"agree": 2, "disagree": 0, "too_close_to_tell": 1}, "mean_difference": 0.0167, "mean_absolute_difference_as_percent_of_the_mean_size": 4.8, "mean_absolute_difference_in_changes_between_members_as_percent_of_their_mean_size": 5.6}}}]}